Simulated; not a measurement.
{"formula": "Ba3Si4", "space_group": "P4_2/mnm", "property": "Raman spectrum", "method": {"name": "harmonic modes at Γ, from force constants and Raman tensors by perturbation theory in r²SCAN, with Placzek's formula for a powder's areas at 532 nm and 300 K, off resonance", "program": "The DFT code, with our own scripts for the modes, their symmetries and their areas", "known_error": "In our tests on 40 insulators, half of 110 measured Raman lines were met within 1.4%, and nine in ten within 7%."}, "notes": ["Strongest means of largest area. Widths aren't calculated, and a narrow line may stand taller.", "Only a few kinds of bond are examined in naming a mode's motion, so it may also stretch others."], "caution": "Some of these results are doubtful; see the notes after them.", "structure": {"cell": {"a": 8.585, "c": 11.909}, "sites": [["Ba", "4d", 0, 0.5, 0.25], ["Ba", "4e", 0, 0, 0.1689], ["Ba", "4f", 0.3368, 0.3368, 0], ["Si", "8i", 0.1027, 0.7003, 0], ["Si", "8j", 0.2006, 0.2006, 0.3546]], "relaxed_in": "r²SCAN", "starting_structure": "a calculated one from the Materials Project"}, "values": {"lines_allowed_by_symmetry": 28, "strongest_line_cm-1": null, "strongest_line_percent_of_area": null, "strongest_line_efficiency_1e-9_per_cm_per_sr": null, "total_efficiency_1e-9_per_cm_per_sr": null, "lines": [{"frequency_cm-1": 51, "symmetry": "Eg", "area_percent_of_strongest": null, "kinetic_energy_and_motion": "Ba 90%"}, {"frequency_cm-1": 52, "symmetry": "B1g", "area_percent_of_strongest": null, "kinetic_energy_and_motion": "Ba 93%"}, {"frequency_cm-1": 66, "symmetry": "Eg", "area_percent_of_strongest": null, "kinetic_energy_and_motion": "Ba 94%"}, {"frequency_cm-1": 68, "symmetry": "B1g", "area_percent_of_strongest": null, "kinetic_energy_and_motion": "Ba 89%"}, {"frequency_cm-1": 71, "symmetry": "Eg", "area_percent_of_strongest": null, "kinetic_energy_and_motion": "Ba 95%"}, {"frequency_cm-1": 77, "symmetry": "A1g", "area_percent_of_strongest": null, "kinetic_energy_and_motion": "Ba 94%"}, {"frequency_cm-1": 78, "symmetry": "B2g", "area_percent_of_strongest": null, "kinetic_energy_and_motion": "Ba 100%"}, {"frequency_cm-1": 83, "symmetry": "Eg", "area_percent_of_strongest": null, "kinetic_energy_and_motion": "Ba 85%"}, {"frequency_cm-1": 88, "symmetry": "A1g", "area_percent_of_strongest": null, "kinetic_energy_and_motion": "Ba 79%, Si 21%"}, {"frequency_cm-1": 88, "symmetry": "B2g", "area_percent_of_strongest": null, "kinetic_energy_and_motion": "Ba 99%"}, {"frequency_cm-1": 91, "symmetry": "Eg", "area_percent_of_strongest": null, "kinetic_energy_and_motion": "Ba 99%"}, {"frequency_cm-1": 109, "symmetry": "B2g", "area_percent_of_strongest": null, "kinetic_energy_and_motion": "Ba 97%"}, {"frequency_cm-1": 134, "symmetry": "Eg", "area_percent_of_strongest": null, "kinetic_energy_and_motion": "Si 86%; turns Si₄ groups"}, {"frequency_cm-1": 140, "symmetry": "B1g", "area_percent_of_strongest": null, "kinetic_energy_and_motion": "Si 82%, Ba 18%; shifts Si₄ groups"}, {"frequency_cm-1": 156, "symmetry": "A1g", "area_percent_of_strongest": null, "kinetic_energy_and_motion": "Si 78%, Ba 22%; shifts Si₄ groups"}, {"frequency_cm-1": 156, "symmetry": "B1g", "area_percent_of_strongest": null, "kinetic_energy_and_motion": "Si 100%; turns Si₄ groups"}, {"frequency_cm-1": 158, "symmetry": "B2g", "area_percent_of_strongest": null, "kinetic_energy_and_motion": "Si 97%; shifts Si₄ groups"}, {"frequency_cm-1": 158, "symmetry": "Eg", "area_percent_of_strongest": null, "kinetic_energy_and_motion": "Si 85%"}, {"frequency_cm-1": 169, "symmetry": "Eg", "area_percent_of_strongest": null, "kinetic_energy_and_motion": "Si 93%; turns Si₄ groups"}, {"frequency_cm-1": 188, "symmetry": "B2g", "area_percent_of_strongest": null, "kinetic_energy_and_motion": "Si 100%; bends Si₄ groups"}, {"frequency_cm-1": 193, "symmetry": "A1g", "area_percent_of_strongest": null, "kinetic_energy_and_motion": "Si 95%; bends Si₄ groups"}, {"frequency_cm-1": 309, "symmetry": "Eg", "area_percent_of_strongest": null, "kinetic_energy_and_motion": "Si 100%; stretches Si–Si antisymmetrically"}, {"frequency_cm-1": 310, "symmetry": "A1g", "area_percent_of_strongest": null, "kinetic_energy_and_motion": "Si 100%; stretches Si–Si antisymmetrically"}, {"frequency_cm-1": 311, "symmetry": "B2g", "area_percent_of_strongest": null, "kinetic_energy_and_motion": "Si 99%; stretches Si–Si antisymmetrically"}, {"frequency_cm-1": 326, "symmetry": "B1g", "area_percent_of_strongest": null, "kinetic_energy_and_motion": "Si 100%; stretches Si–Si"}, {"frequency_cm-1": 393, "symmetry": "Eg", "area_percent_of_strongest": null, "kinetic_energy_and_motion": "Si 100%; stretches Si–Si"}, {"frequency_cm-1": 444, "symmetry": "B2g", "area_percent_of_strongest": null, "kinetic_energy_and_motion": "Si 100%; stretches Si–Si symmetrically"}, {"frequency_cm-1": 447, "symmetry": "A1g", "area_percent_of_strongest": null, "kinetic_energy_and_motion": "Si 100%; stretches Si–Si symmetrically"}], "optical_modes_by_where_symmetry_allows_them": {"Raman": "6A1g + 5B1g + 7B2g + 10Eg", "infrared": "5A2u + 12Eu", "neither Raman nor infrared": "3A1u + 4A2g + 5B1u + 2B2u"}, "mean_electronic_permittivity": null}, "ground_state": {"method": "r²SCAN", "program": "dft", "energy_above_hull_meV_per_atom": 0, "magnetic_order": "none"}, "notes_on_the_results": {"notes": ["In r²SCAN the crystal has almost no gap, so any laser would be in resonance.", "In r²SCAN the least direct gap is only 0.10 eV, under our limit of 0.7 eV, below which a response of third order depends strongly on the gap, and may not be converged. So the lines' areas, the permittivity and any longitudinal frequency are unsettled, and nothing that rests on them counts as a value.", "By the unsettled areas, the line of largest area, at 310 cm⁻¹ and of symmetry A1g, has an efficiency of 493523 × 10⁻⁹ per cm and steradian, and 31% of the area of all the lines. Together, they have 1585916 × 10⁻⁹ per cm and steradian.", "A spectrum might not resolve the strongest and the lines at 309.2 and 310.5 cm⁻¹. As one line, they would have an efficiency of 732364 × 10⁻⁹ per cm and steradian, but only vibrations that symmetry makes equal count as one line here.", "In the vibration at 310 cm⁻¹, with the largest move of an atom taken as 0.1 Å, the first-order changes of length include −0.05 to +0.17 Å for Si–Si (2.39 to 2.42 Å long, and changing most at 2.39) and −0.07 to +0.08 Å for Ba–Si (3.29 to 3.79 Å long, and changing most at 3.29).", "For the three strongest lines by the unsettled areas, the sites with at least 15% of the kinetic energy are: Si1 (61%) and Si2 (39%) in the A1g line at 310 cm⁻¹; Si1 (65%) and Si2 (35%) in the A1g line at 447 cm⁻¹; Si1 (67%) and Si2 (33%) in the Eg line at 309 cm⁻¹. An element's sites are numbered in the structure's order.", "With a least direct gap of only 0.10 eV in r²SCAN, the Raman strengths are rough, and in our test a gap of 1.2 eV gave ZnO the wrong strongest line. They grow fast as a gap narrows, so any error in the gap shows in them, and a laser of 2.33 eV that is near the real gap, or above it, gives other strengths, by resonance.", "A separate calculation of its harmonic spectrum, by frozen waves, found no imaginary mode at its own wavevectors.", "The remaining notes are on the crystal's structure and ground state.", "In r²SCAN, a gap as narrow as this crystal's is often half the real one, or less."]}, "run_times": {"this_property": ["r²SCAN DFPT Γ-point phonons with their ground state, 2 runs (28 atoms): 1.8 min (54 k-points) and 5.8 min (245 k-points) on 16 vCPUs (AMD EPYC).", "r²SCAN DFPT Raman tensors and χ⁽²⁾ with their ground state (28 atoms, 18 k-points, 500-point k-mesh for the density and further k-points of its own for the field's response): 2.2 h on 16 vCPUs (AMD EPYC).", "Together these used 38 vCPU-hours."]}}